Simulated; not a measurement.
{"formula": "C22H18Cl4O4", "space_group": "C2/m", "property": "Bader charges", "method": {"name": "r²SCAN+rVV10, with Bader's analysis of the density", "program": "our DFT code", "known_error": "In our tests on over 100 crystals, our DFT code's and VASP's mean charges of an element differed by 0.01 e in the median, and by about 0.3 e at most, in perchlorates, where our DFT code's match a calculation with all the electrons."}, "notes": ["Sites are numbered by element in the order of the structure's list, and are given only where an element's atoms differ by 0.05 e or more.", "A Bader charge is not an oxidation state: in a salt it's usually smaller, and in an alloy it also counts how the atoms share the space.", "Our own script averages the atoms' charges, and gives any maximum of the density on a bond between two like atoms of a non-metal or metalloid to those atoms."], "caution": "The crystal's structure or ground state is in some doubt; see the notes after the results.", "structure": {"cell": {"a": 19.37, "b": 6.192, "c": 8.761, "beta": 109.84}, "sites": [["C", "4i", 0.0267, 0, 0.3674], ["C", "4i", 0.0471, 0, 0.6639], ["C", "4i", 0.0792, 0, 0.5343], ["C", "4i", 0.2803, 0, 0.129], ["C", "4i", 0.3091, 0, 0.4296], ["C", "4i", 0.3301, 0, 0.7298], ["C", "4i", 0.3347, 0, 0.297], ["C", "4i", 0.3582, 0, 0.5904], ["C", "4i", 0.4092, 0, 0.3268], ["C", "4i", 0.4325, 0, 0.6142], ["C", "4i", 0.4607, 0, 0.4855], ["H", "4i", 0.2163, 0, 0.479], ["H", "4i", 0.3076, 0, 0.0388], ["H", "4i", 0.3758, 0, 0.8445], ["H", "4i", 0.4273, 0, 0.2229], ["H", "4i", 0.4695, 0, 0.7386], ["H", "8j", 0.2036, 0.3575, 0.2734], ["H", "8j", 0.2553, 0.3584, 0.8912], ["O", "4i", 0.1463, 0, 0.5661], ["O", "4i", 0.2361, 0, 0.3898], ["Cl", "4i", 0.0628, 0, 0.2147], ["Cl", "4i", 0.1086, 0, 0.8576]], "relaxed_in": "r²SCAN+rVV10", "starting_structure": "a measured one from the Crystallography Open Database"}, "values": {"mean_charges_e": {"C": 0.16, "H": 0.1, "O": -1.19, "Cl": -0.17}, "charges_of_unlike_sites_e": {"C1": 0.12, "C2": 0.11, "C3": 1.05, "C4": 0.0, "C5": 0.57, "C6": -0.03, "C7": 0.03, "C8": 0.03, "C9": -0.03, "C10": -0.03, "C11": -0.02, "H1": 0.65, "H2": 0.02, "H3": 0.01, "H4": 0.04, "H5": 0.04, "H6": 0.05, "H7": 0.03}, "mean_basin_volumes_Å3": {"C": 8.7, "H": 6.1, "O": 15.4, "Cl": 28.8}}, "ground_state": {"method": "r²SCAN+rVV10", "program": "our DFT code", "energy_above_hull_meV_per_atom": 230, "magnetic_order": "none"}, "notes_on_the_results": {"notes": ["The basins leave out 3% of the cell, where the density is under 0.001 electrons per bohr³.", "The remaining notes are on the crystal's structure and ground state.", "In r²SCAN+rVV10, a gap as narrow as this crystal's is often half the real one, or less."]}, "run_times": {"this_property": ["Our DFT code, r²SCAN+rVV10 single point with Bader charges (48 atoms, 100 k-points): 19 s on 16 vCPUs (Intel Xeon)."]}}